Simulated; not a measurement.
{"formula": "Rb3TlNp3S8", "space_group": "R-3m", "property": "refractive index and optical absorption", "method": {"name": "r²SCAN+rVV10 by independent particles, moved to HSE06's gap, without excitons, local fields, phonons or spin–orbit coupling", "program": "dft", "known_error": "We have no test on magnets, and in our tests on 54 other crystals with direct gaps over 1.2 eV, it missed the refractive index measured below the gap by 3% on average."}, "notes": ["In a magnet one shift for all transitions is crude, and those within an ion's own shell, which colour many such crystals, are missing. With Tl and Np, spin–orbit coupling could lower the edge by anything from almost nothing to about 1.2 eV, and no value from this spectrum is corrected for that. If p, d or f levels of Tl and Np form a band edge, spin–orbit coupling mixes them, which can brighten a weak or forbidden transition, though not one that parity forbids, and can shrink the spread between polarisations. r²SCAN+rVV10 misplaces the f levels of Np, so the transitions from or to them are unreliable.", "Spin–orbit coupling, which is left out, splits a partly filled f shell, and may change the gap and this spectrum markedly.", "The onsets share the error of HSE06's gap. We have no test on such magnets, and in our tests on four magnetic dioxides of actinides HSE06 missed the measured gap by 0.3 eV on average.", "Coordinates of k are in the reciprocal axes of the conventional cell.", "The remaining notes are on the crystal's structure and ground state.", "A partly filled 5f shell has several states in r²SCAN, and a calculation can end in one that is up to 0.1 eV per atom above the lowest, with another gap and another ranking of the magnetic orders.", "The ground state's moments on neptunium are the spins alone, without the orbital moments that spin–orbit coupling brings. The real moments on neptunium, and their order, may be quite different, or they may vanish.", "r²SCAN puts the filled 5f levels of neptunium too high and the empty ones too low, so the real gap may be much wider than r²SCAN's.", "r²SCAN+rVV10 can choose the wrong magnetic order, or give one to a crystal that really has none."], "caution": "The crystal's structure or ground state is in some doubt; see the notes after the results.", "values": {"refractive_index_at_long_wavelengths": 2.68, "electronic_permittivity": 7.17, "refractive_index_at_589_nm": 2.55, "refractive_index_at_589_nm_by_polarisation": {"across c": 2.65, "along c": 2.42}, "birefringence_at_long_wavelengths": 0.638, "birefringence_at_589_nm": 0.233, "abbe_number": null, "onset_of_direct_absorption_at_1_per_μm_eV": 0.88, "onset_above_band_gap_eV": 0.07, "onset_of_direct_absorption_at_10_per_μm_eV": 1.42, "direct_absorption_at_589_nm_per_μm": 19, "efficiency_of_an_ideal_solar_cell_0.5_μm_thick_by_direct_absorption_percent": 25.1}, "structure": {"cell": {"a": 8.292, "c": 22.342}, "sites": [["Rb", "9d", 0.5, 0, 0.5], ["Tl", "3a", 0, 0, 0], ["Np", "9e", 0.5, 0, 0], ["S", "6c", 0, 0, 0.2673], ["S", "18h", 0.1494, 0.8506, 0.6025]], "relaxed_in": "r²SCAN+rVV10", "starting_structure": "a calculated one from the Alexandria database"}, "ground_state": {"method": "r²SCAN+rVV10", "program": "dft", "energy_above_hull_meV_per_atom": 68, "magnetic_order": "ferromagnetic", "kind_of_order_is_decided_in_this_method": false}, "notes_on_the_results": {"notes": ["Every transition is moved up by 0.27 eV, which makes the least direct gap 0.88 eV, as in HSE06. The band gap in HSE06 is 0.82 eV, and without a phonon or the flip of a spin nothing is absorbed between the two.", "The transition across r²SCAN+rVV10's least direct gap, at a point near k = (0.33, 0.33, 0), is weak: its Kane energy 2|p|²/m is 0.07 eV, as a mean over polarisations (0.10 across c and 0.00 along c). That is summed over the 2 transitions within about 0.03 eV of the lowest. The first transition at that point whose mean Kane energy is 1 eV or more lies 3.05 eV higher.", "Some polarisation reaches 1 per μm at 0.88 eV, and at 1.50 eV all of them do, a spread of 0.62 eV. By axis, it is first reached at 0.88 eV across c and 1.50 eV along c.", "Up to 8 eV, the mean ε₂, smoothed by 0.1 eV, has 5 peaks, of which the lowest in energy and the most prominent are 4.4 at 1.5 eV, 3.4 at 2.1 eV, 5.7 at 4.8 eV and 5.8 at 5.5 eV.", "Light of 589 nm lies above the direct gap, so the index there is the real part of a complex one, which we haven't tested and which can change fast with the wavelength. The mean index doesn't rise from 656 nm to 486, where it is 2.53 and 2.35, so it has no Abbe number.", "Sunlight (AM1.5G) offers 53.5 mA/cm² above the band gap of 0.82 eV, of which a film 500 nm thick on a mirror, with no reflection at its front, absorbs 51.3 by direct transitions. With only the radiative loss of a perfect absorber with that gap, a film's efficiency would be 25.1%.", "The remaining notes are on the crystal's structure and ground state.", "The magnetic order is undecided, since the runs disagree on how the lowest states rank.", "The magnetic order is in doubt, since the runs that ranked the orders may have filled the orbitals differently."]}, "run_times": {"this_property": ["HSE06 single point with band energies, 2 runs (15 atoms, 16 k-points, bands at 6 k-points, spin-polarised): 13 to 21 min each on 16 vCPUs (Intel Xeon).", "PBEsol+U single point, 2 runs (15 atoms, 9 k-points, spin-polarised): 39 to 85 s each on 4 vCPUs (Intel Xeon).", "PBEsol+U search for the lowest filling of the orbitals (15 atoms, 9 k-points, spin-polarised, light settings): 8.5 min on 4 vCPUs (Intel Xeon).", "r²SCAN+rVV10 single point with independent-particle optics, 2 runs (15 atoms, 108 k-points, spin-polarised): 7.5 min (1 k-point for the optics, 60 empty bands) and 20 min (114 empty bands, k·p interpolation between the k-points) on 16 vCPUs (Intel Xeon).", "Together these used 17 vCPU-hours."]}}